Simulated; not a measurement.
{"formula": "Fe2BP3O12", "space_group": "P6_3/m", "property": "relaxed structure and ground state", "method": {"name": "r²SCAN", "program": "VASP 6.6.1", "in_general": "The crystal is relaxed with density functional theory in VASP, a plane-wave PAW code, using r²SCAN, a meta-GGA functional, with spin. DFT starts from a learned potential's guess (PET-MAD or PET-OMat) where that lies near the starting structure, and from the starting structure too where the guess goes far. A few collinear magnetic orders are tried wherever a moment survives, and the relaxation keeps the starting symmetry unless such an order lowers it. All this is at 0 K, for perfectly ordered crystals, without zero-point energy, spin–orbit coupling, a Hubbard U or long-range dispersion forces. VASP gives the energies, forces and stresses, and our own optimiser moves the atoms and the cell, with the stress corrected for the finite cutoff."}, "values": {"volume_Å3_per_atom": 11.51, "density_g_per_cm3": 3.27, "formation_energy_eV_per_atom": -2.236, "cohesive_energy_eV_per_atom": 5.53, "band_gap_eV": 2.28, "least_direct_gap_eV": 2.31, "magnetic_order": "antiferromagnetic", "net_spin_moment_μB_per_formula_unit": 0.0, "largest_atomic_spin_moment_μB": 3.93}, "structure": {"cell": {"a": 8.026, "c": 7.427}, "sites": [["Fe", "4f", "1/3", "2/3", 0.0476], ["B", "2a", 0, 0, 0.25], ["P", "6h", 0.3601, 0.0448, 0.25], ["O", "6h", 0.0579, 0.1904, 0.25], ["O", "6h", 0.1252, 0.5221, 0.25], ["O", "12i", 0.1636, 0.7298, 0.5799]], "relaxed_in": "r²SCAN", "starting_structure": "a measured one from the Crystallography Open Database", "before_relaxation": {"space_group": "P6_3/m", "cell": {"a": 8.031, "c": 7.409}, "sites": [["Fe", "4f", "1/3", "2/3", 0.0481], ["B", "2a", 0, 0, 0.25], ["P", "6h", 0.3604, 0.045, 0.25], ["O", "6h", 0.0571, 0.1904, 0.25], ["O", "6h", 0.1263, 0.5214, 0.25], ["O", "12i", 0.1624, 0.7282, 0.5797]]}}, "measured": ["Measured at an unlisted temperature: a = 8.031 Å and c = 7.409 Å (Zhang et al., Journal of Solid State Chemistry, 2010; COD 1563586). The relaxed volume is 0.1% larger. In the measured cell, the relaxed fractional coordinates put every atom within 0.02 Å of its measured place."], "notes_on_the_results": {"notes": ["Relaxed Fe₂BP₃O₁₂: space group P6_3/m, 36 atoms in the primitive cell, 11.51 Å³ per atom, 3.27 g/cm³", "Neighbours: Fe has 6 O (3 at 1.92 and 3 at 2.11 Å) [FeO₆ octahedron, angles 75 to 98°]. B has 3 O at 1.36 Å. P has 4 O (2 at 1.51, 1 at 1.53 and 1 at 1.58 Å). O1 has 1 B at 1.36 Å and 1 P at 1.58 Å (B–O–P 136°). O2 has 1 P at 1.53 Å and 2 Fe at 2.11 Å. O3 has 1 P at 1.51 Å and 1 Fe at 1.92 Å (P–O–Fe 142°). The shortest Fe–Fe distance is 3.01 Å.", "Formation energy: −2.236 eV per atom, from ferromagnetic bcc Fe (space group Im-3m), α-rhombohedral B (space group R-3m), black P (space group Cmce; measured enthalpies usually start from red P or else from white P, which lies higher) and O₂ molecules.", "Magnetism: antiferromagnetic, with no net moment. Spins are opposed in all of the Fe–Fe pairs at 3.01 Å. The spins form alternating (111) layers, 1.8 Å apart. The moments within atomic spheres, whose radii are about 0.4 of each atom's shortest bond and so grow with it, are Fe ±3.93, O3 ±0.09 μB.", "This is the lowest state found from ten collinear starts. On the structure relaxed from parallel spins, rougher runs with fewer k-points give the states these energies in meV per Fe, by the share of Fe–Fe pairs that are opposed: this order (all at 3.00 Å and none at 4.69 Å), −19.5; all at 3.00 Å and 1/3 at 4.69 Å, −15.6; none at 3.00 Å and all at 4.69 Å, −13.4; all at 3.00 Å and 2/3 at 4.69 Å, −11.7; parallel, 0. With each relaxed and with the full k-points, this state lies 19.9 meV per Fe below parallel spins. In the rougher runs, another order has nearly this one's energy, and a gap in r²SCAN that is about 0.3 eV narrower. The list leaves out further states, from −10.2 up.", "Band gap (r²SCAN): 2.28 eV, indirect, from L to Γ. The least direct gap is 2.31 eV, at A."]}, "run_times": {"this_calculation": ["The learned potential PET-OMat, first guess at the structure, which DFT may not use (36 atoms): 12 s on 4 vCPUs (AMD EPYC).", "VASP, r²SCAN single point, 5 runs (36 atoms, 3×3×3 k-mesh, light settings): from 12 min to 25 min (spin-polarised) on 4 vCPUs (AMD EPYC), summing to 1.7 h.", "VASP, r²SCAN single point, 9 runs (spin-polarised): from 4.7 min (36 atoms, 3×3×3 k-mesh, light settings) to 63 min (72 atoms, 24 k-points, light settings) on 16 vCPUs, summing to 3.9 h.", "The learned potential PET-OMat, finite-difference Hessian to precondition DFT's relaxation, 2 runs (36 atoms): 10 to 13 s each on 4 vCPUs.", "VASP, r²SCAN relaxation, 2 runs (36 atoms, 3×3×3 k-mesh, spin-polarised): 16 min (3 steps) and 18 min (4 steps) on 16 vCPUs.", "VASP, r²SCAN single point with band energies (36 atoms, 4×4×4 k-mesh, bands at 89 k-points, spin-polarised): 65 min on 16 vCPUs (AMD EPYC).", "Together these used 95 vCPU-hours."]}}